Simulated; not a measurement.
{"formula": "C12H20N6O2", "space_group": "P-1", "property": "spin–orbit splittings at the band edges", "method": {"name": "r²SCAN with spin–orbit coupling", "program": "dft", "known_error": "In our tests on 11 semiconductors with no atom heavier than tellurium, r²SCAN's split-off energies were typically 5% under the measured ones (in Carrier and Wei, arXiv:cond-mat/0403409), while its gaps are usually too narrow, and its spin splittings have had only one test against measurement (Sakano et al., arXiv:1205.3005)."}, "notes": ["The bands, and so the gap, were made self-consistent with spin–orbit coupling, with no atom moved.", "The crystal has an inversion, which with time reversal keeps every level twofold, so no band's spins are split.", "Coordinates of k are in the reciprocal axes of the conventional cell.", "The remaining notes are on the crystal's structure and ground state.", "In a crystal of molecules, the gap in r²SCAN+rVV10 was typically 35 to 45% narrower than by G₀W₀ in our tests."], "values": {"r²SCAN_gap_without_the_coupling_eV": 4.6, "r²SCAN_gap_with_the_coupling_eV": 4.6, "valence_top_at": "zone-boundary point k = (0.5, −0.5, 0)", "conduction_bottom_at": "zone-boundary point k = (0.5, 0, 0)", "valence_spin_splitting_meV": 0, "valence_spin_splitting_coefficient_α_eV_Å": 0, "conduction_spin_splitting_meV": 0, "conduction_spin_splitting_coefficient_α_eV_Å": 0}, "structure": {"cell": {"a": 6.296, "b": 7.164, "c": 7.663, "alpha": 93.66, "beta": 109.47, "gamma": 94.28}, "sites": [["C", "2i", 0.0316, 0.255, 0.4711], ["C", "2i", 0.1543, 0.8137, 0.8801], ["C", "2i", 0.2319, 0.6317, 0.9615], ["C", "2i", 0.2499, 0.3463, 0.4712], ["C", "2i", 0.3151, 0.895, 0.6342], ["C", "2i", 0.4703, 0.5967, 0.9692], ["H", "2i", -0.0135, 0.8359, 0.8854], ["H", "2i", 0.113, 0.5127, 0.8807], ["H", "2i", 0.2294, 0.4829, 0.4151], ["H", "2i", 0.2225, 0.638, 0.102], ["H", "2i", 0.2727, 0.9338, 0.9571], ["H", "2i", 0.3179, 0.913, 0.3605], ["H", "2i", 0.32, 0.2591, 0.3859], ["H", "2i", 0.3681, 0.3652, 0.6135], ["H", "2i", 0.4066, 0.2934, 0.9373], ["H", "2i", 0.4857, 0.6079, 0.8317], ["O", "2i", 0.5005, 0.0234, 0.2626], ["N", "2i", 0.0183, 0.774, 0.3798], ["N", "2i", 0.1434, 0.8143, 0.6874], ["N", "2i", 0.2348, 0.8636, 0.4464]], "relaxed_in": "r²SCAN+rVV10", "starting_structure": "a measured one from the Crystallography Open Database"}, "ground_state": {"method": "r²SCAN+rVV10", "program": "dft", "energy_above_hull_meV_per_atom": 142, "magnetic_order": "none"}, "notes_on_the_results": {"notes": ["Without the coupling, neither edge is a threefold level that lies clear of the other bands, so no split-off energy is given."]}, "run_times": {"this_property": ["r²SCAN single point, 2 runs (40 atoms): 7 s (36 k-points) and 13 s (144 k-points) on 16 vCPUs (AMD EPYC).", "r²SCAN single point with band energies, 3 runs (40 atoms, 36 k-points): from 7 s (bands at 15 k-points) to 10 s (bands at 29 k-points) on 16 vCPUs (AMD EPYC), summing to 27 s.", "r²SCAN+SOC single point with band energies (40 atoms, 36 k-points, with a search for the band edges over many further k-points): 17 s on 16 vCPUs (AMD EPYC).", "Together these used 17 vCPU-minutes."]}}